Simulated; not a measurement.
{"formula": "PtGa", "space_group": "P2_13", "property": "electric field gradients and quadrupole couplings", "method": {"name": "r²SCAN", "program": "dft", "known_error": "These runs use's own PAW data, which differ from the ground state's."}, "notes": ["The gradients are for atoms at rest. Vzz is the tensor's principal value of largest size. A coupling is the size of eQVzz/h, for the isotope's tabulated quadrupole moment Q (Stone, IAEA, INDC(NDS)-0833, 2021).", "Spin–orbit coupling is left out, which can move the gradients at and beside Pt. In our tests it moved some heavy elements' by next to nothing, and Bi's in Bi₂Se₃ by over half.", "We haven't compared a gradient at Pt with measurement, so the known error doesn't cover it.", "The remaining notes are on the crystal's structure and ground state.", "A real form can lie above another if it is made at high pressure or temperature. DFT can also misrank two forms, as r²SCAN puts rutile above anatase, and hcp Co above bcc."], "caution": "Some of these results are doubtful; see the notes after them.", "structure": {"cell": {"a": 4.919}, "sites": [["Pt", "4a", 0.3511, 0.3511, 0.3511], ["Ga", "4a", 0.657, 0.657, 0.657]], "relaxed_in": "r²SCAN", "starting_structure": "a calculated one from the Materials Project"}, "values": {"sites": {"Pt": {"Vzz_1e21_V_per_m2": 1.79, "asymmetry": 0.0, "Vzz_axis": "along ⟨111⟩ (towards a neighbouring Ga)"}, "Ga": {"Vzz_1e21_V_per_m2": -4.5, "asymmetry": 0.0, "isotope": "69Ga", "quadrupole_coupling_size_MHz": 18.6, "highest_NQR_line_MHz": 9.3}}}, "ground_state": {"method": "r²SCAN", "program": "dft", "energy_above_hull_meV_per_atom": 32, "magnetic_order": "none"}, "notes_on_the_results": {"notes": ["Among the atoms of Pt, Vzz lies along 4 different directions.", "By Löwdin's projections in the DFT code, Pt's d orbitals hold 9.03 electrons, and dxy + dx²−y² − (dxz + dyz)/2 − dz² is +0.03, with z along the axis of Vzz. These counts move charge from anions to cations, so they compare only between sites with like neighbours, and to about 0.03 electron. A positive imbalance makes Vzz more positive, but uneven p orbitals, which aren't counted, often outweigh it.", "The gradient at Pt is what is left of large parts that cancel.", "At Ga, a coarser mesh of k-points may change the gradient by up to a quarter, or by 0.04 × 10²¹ V/m² where it is small.", "The remaining notes are on the crystal's structure and ground state.", "The crystal lies 32 meV per atom above another structure of this formula, one from Alexandria in space group P6_3/mmc."]}, "run_times": {"this_property": ["r²SCAN single point with electric field gradients (8 atoms, 3,456 k-points): 2.5 min on 4 vCPUs (Intel Xeon).", "r²SCAN single point with electric field gradients on a coarser k-mesh as a check (8 atoms, 1,458 k-points): 37 s on 4 vCPUs (Intel Xeon).", "r²SCAN single point (8 atoms, 686 k-points): 11 s on 4 vCPUs (AMD EPYC).", "Together these used 13 vCPU-minutes."]}}